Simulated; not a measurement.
{"series": "Loss of X from In(OiPr)X2 as a radical, in the gas", "what_changes": "the ligand X", "about": "These values are gathered from the members' own records, and the series may have further members that aren't given here. A pair of members is compared in the methods that have both. The methods disagree on it if two put it in opposite orders, each by more than any stated margin, and it's otherwise too close to tell if one is within that margin. Signs are counted likewise. A percentage is null where the mean size is within the margin. Agreement between methods doesn't show that they're right.", "quantities": [{"quantity": "the reaction's enthalpy at 298 K, in kJ/mol", "methods_and_checks": ["Single points, in Gaussian bases, on PBE0-D3(BJ) structures, with shared vibrational and spin–orbit terms. CCSD(T) is in a triple-zeta basis, with MP2's correction to quadruple zeta. A member may never have been made. The check that follows covers only the members that are marked as within it. On 36 measured main-group bond enthalpies (nearly all to H, halogens or alkyls, and none of them to Ga or In), ωB97M-V is off by a mean of 10 kJ/mol (3.1%), and passes the marks that were set beforehand."], "members": [{"member": "InH2(OiPr) (X = H)", "ωB97M-V": 293.6, "PBE0-D3(BJ)": 275.7, "r²SCAN-D4": 275.3, "ωB97M(2)": 291.5, "CCSD(T)": 292.1}, {"member": "InMe2(OiPr) (X = Me)", "ωB97M-V": 263.9, "PBE0-D3(BJ)": 248.6, "r²SCAN-D4": 229.4, "ωB97M(2)": 264.1, "CCSD(T)": 259.7}, {"member": "In(NMe2)2(OiPr) (X = NMe2, dimethylamido)", "ωB97M-V": 227.7, "PBE0-D3(BJ)": 202.5, "r²SCAN-D4": 178.8, "ωB97M(2)": 233.9, "CCSD(T)": 231.8}], "agreement": {"margin": 4.0, "all methods": {"on_each_member's_sign": {"agree": 3, "disagree": 0}, "on_each_pair's_order": {"agree": 3, "disagree": 0}}, "PBE0-D3(BJ) against ωB97M-V": {"on_each_member's_sign": {"agree": 3, "disagree": 0}, "on_each_pair's_order": {"agree": 3, "disagree": 0}, "mean_difference": -19.5, "mean_absolute_difference_as_percent_of_the_mean_size": 7.4, "mean_absolute_difference_in_changes_between_members_as_percent_of_their_mean_size": 15.0}, "r²SCAN-D4 against ωB97M-V": {"on_each_member's_sign": {"agree": 3, "disagree": 0}, "on_each_pair's_order": {"agree": 3, "disagree": 0}, "mean_difference": -33.9, "mean_absolute_difference_as_percent_of_the_mean_size": 13.0, "mean_absolute_difference_in_changes_between_members_as_percent_of_their_mean_size": 46.4}, "ωB97M(2) against ωB97M-V": {"on_each_member's_sign": {"agree": 3, "disagree": 0}, "on_each_pair's_order": {"agree": 3, "disagree": 0}, "mean_difference": 1.43, "mean_absolute_difference_as_percent_of_the_mean_size": 1.1, "mean_absolute_difference_in_changes_between_members_as_percent_of_their_mean_size": 12.6}, "CCSD(T) against ωB97M-V": {"on_each_member's_sign": {"agree": 3, "disagree": 0}, "on_each_pair's_order": {"agree": 3, "disagree": 0}, "mean_difference": -0.533, "mean_absolute_difference_as_percent_of_the_mean_size": 1.2, "mean_absolute_difference_in_changes_between_members_as_percent_of_their_mean_size": 12.6}}}, {"quantity": "the length of the bond that breaks, in Å", "methods_and_checks": ["Relaxed in PBE0-D3(BJ), in the DFT code. On 33 measured gas-phase bond lengths, PBE0-D3(BJ) is off by a mean of 0.009 Å (0.5%), and passes the marks that were set beforehand."], "members": [{"member": "InH2(OiPr) (X = H)", "PBE0-D3(BJ)": 1.715}, {"member": "InMe2(OiPr) (X = Me)", "PBE0-D3(BJ)": 2.145}, {"member": "In(NMe2)2(OiPr) (X = NMe2, dimethylamido)", "PBE0-D3(BJ)": 2.014}]}]}